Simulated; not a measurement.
{"formula": "MnIr", "space_group": "P4/mmm", "property": "dilute substitutional solute", "of": {"solute": "Pt"}, "method": {"name": "r²SCAN supercell, relaxed in a fixed cell and corrected for its strain", "program": "dft", "known_error": "In pure non-magnetic metals, plain r²SCAN missed 22 measured heats of solution by 0.13 eV on average and up to 0.5, 32 changes of volume by 0.6 Å³ and up to 3.8, with transition metals' the worst, and 18 bindings with a vacancy by 0.07 eV and up to 0.2, and all three heats at saturation were 0.3 to 0.7 eV too high; no compound was checked; no magnet was checked in this functional."}, "notes": ["One atom of Pt took the place of one of Ir or Mn in an antiferromagnetic supercell of 64 atoms that repeats every 10.6 Å, and the atoms were relaxed in the fixed cell. Each of two unlike sites was calculated.", "No site between the atoms was calculated. Each relaxation kept its starting symmetry, so a lower form with less would have been missed. Zero-point motion and the entropy of vibrations are left out.", "The values leave out spin–orbit coupling.", "The remaining notes are on the crystal's structure and ground state.", "r²SCAN can give a metal moments that are too large, or that the real one lacks, and can choose the wrong order.", "r²SCAN's large moments on Mn made several metals' volumes over 5% too large in our tests."], "values": {"replaces": "Ir", "heat_of_solution_from_its_element_eV": -0.96, "chemical_potential_of_the_replaced_atom_for_that_heat_from_its_element_eV": -0.66, "heat_of_solution_at_saturation_eV": 0.28, "change_of_volume_Å3_per_solute_atom": 2.1}, "structure": {"cell": {"a": 2.739, "c": 3.613}, "sites": [["Mn", "1a", 0, 0, 0], ["Ir", "1d", 0.5, 0.5, 0.5]], "relaxed_in": "r²SCAN", "starting_structure": "a measured one from the Crystallography Open Database"}, "ground_state": {"method": "r²SCAN", "program": "dft", "energy_above_hull_meV_per_atom": 0, "magnetic_order": "antiferromagnetic"}, "notes_on_the_results": {"notes": ["Its heat of solution on Ir is −0.96 eV, counted from fcc Pt (space group Fm-3m), so dissolving it gives off heat. That is for the growth of the host that favours the solute most, with a chemical potential, counted from the element at 0 K, of −0.66 eV for Ir, in equilibrium with solid Mn₂Ir from Alexandria. It would be 0.38 eV on Mn, in the growth that favours each. At saturation the heat on Ir is 0.28 eV, with chemical potentials, counted from the elements at 0 K, of −0.61 eV for Pt and −0.03 eV for Ir, in equilibrium with solid MnPt from the Materials Project. The higher that is, the less dissolves.", "Relaxing moves the nearest atoms: 8 Mn by 0.02 Å outwards on average; 4 Ir by 0.02 Å outwards on average. By the cell's stress and the host's bulk modulus, each atom of Pt would swell the crystal by 2.1 Å³, or 16% of a mean atom's volume. The Pt has next to no moment."]}, "run_times": {"this_property": ["Choice of a supercell: 3 s on 16 vCPUs (Intel Xeon).", "r²SCAN single point, 3 runs (4 atoms, 3,072 k-points, spin-polarised): 15 to 18 s each on 4 vCPUs (AMD EPYC), summing to 50 s.", "r²SCAN single point, 6 runs (64 atoms, spin-polarised): from 32 s (16 k-points) to 4.3 min (192 k-points) on 16 vCPUs (AMD EPYC), summing to 9.8 min.", "r²SCAN relaxation in a fixed cell, 4 runs (64 atoms, 16 k-points, spin-polarised): from 50 s to 74 s (both of those: 4 steps) on 16 vCPUs, summing to 4.0 min.", "Together these used 3.8 vCPU-hours.", "Its runs, timed or not, include those on the perfect crystal, but not any shared ones behind its elements' energies and its competing phases."]}}